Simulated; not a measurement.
{"step": "AlCpCl2* → AlCpCl* + Cl*", "abbreviations": {"Cp": "cyclopentadienyl, C5H5"}, "face": "θ-CuAl₂(001)", "about": "Part of a network of reactions for the thermal atomic layer deposition of CuAl2 on itself. The slab was cut from the crystal at rev-vdW-DF2's lattice (a = 6.044, c = 4.870 Å), and is 7.1 Å thick, with its lowest 55% of atoms held and Al outermost. In rev-vdW-DF2 it had the lowest surface energy of 29 endings of 9 low-index faces that aren't polar, each in its smallest cell, at chemical potentials midway between those of the film's equilibria with its two neighbouring solids. In rev-vdW-DF2's tests of this slab with Cl, CO and an adatom, a finer k-mesh than the energies' moved an energy of adsorption by up to 0.07 eV (5.8%), a wider cell (where the site was the same) by 0.02 eV (1.8%), and more held layers by 0.10 eV (8.0%), where the percentages are of those energies' mean size. The film is taken to be this form of the crystal, though it may grow in another, or be amorphous.", "method": "Plane-wave PAW DFT in our DFT code. rev-vdW-DF2 made the structures and vibrations, from starts that learned potentials proposed, and r²SCAN+rVV10, optB88-vdW and RPBE are single points on those structures. optB88-vdW is close kin to rev-vdW-DF2, so their agreement shows little, and RPBE has no dispersion, so it binds large fragments too weakly. A star marks what is adsorbed. Each fragment is alone in its cell on a clean face, where a film that grows is crowded and rough. Energies are electronic, with no zero-point energy unless they say so. The slab is Al64Cu24, with its lowest 48 atoms held, in a cell of 1.46 nm² by 25 Å, with a dipole correction. Its k-mesh is 3×3 for structures and 3×3 for energies, which are extrapolated from a Gaussian smearing of 0.2 eV. Each energy had a search for lower electronic states. rev-vdW-DF2's also tested for a magnet, and the other methods have spin only where it found one. Wavenumbers are with the slab held still, so by the reduced mass the stretch of a bond to one of its atoms is too low, by up to about half where that atom is much the lighter. Reactants and products are each at their lowest found, and apart, from runs that aren't among those timed here. Free molecules and solids were relaxed in rev-vdW-DF2 too, in cells and meshes of their own, and each method has one cutoff for them and the slab. Atoms count as bonded within 1.22 times the sum of their covalent radii plus 0.1 Å, and hollows of different stacking aren't told apart.", "search": "The learned potential PET-MAD began 18 scans and 40 guesses with the bonds half made, and refined the lowest, which it also tried at 24 other places. Another learned potential climbed from 32 copies of the lowest tops. DFT tried 4 of the lowest paths, and a lower one may exist. Moves between sites and conformers are taken to be faster than the step. One calculator jumped between all these structures, which is the likely cause of any warning on its trajectory's energy.", "known_errors": ["Against 15 barriers of small molecules on Ru, Rh, Ir and NiAl, derived from measurements (three are those of functionals that match molecular beams, one of them RPBE), the mean absolute error was 0.41 eV (46% of the mean size) in rev-vdW-DF2, 0.50 (55%) in r²SCAN+rVV10, 0.35 (39%) in optB88-vdW and 0.16 (18%) in RPBE. On average rev-vdW-DF2 put the 7 from the gas 0.56 eV (77%) too low, the 5 splittings on the surface 0.29 eV (31%) too low and the 3 recombinations 0.28 eV (22%) too high. In rev-vdW-DF2, 29 differences between them of over 0.2 eV (0.87 on average) were 58% off, and 86% had the right sign. So rev-vdW-DF2 missed our pass mark (0.2 eV and 25%, with differences under 50% off and 85% right in sign). RPBE met it. Trends between faces are barely tested. No measured case had a halogen, a precursor or a large ligand, or was on Mo or a silicide.", "In all 26 whole reactions that were checked against tabulated enthalpies (of metal halides, carbonyls and RuO₄), all four methods put the way from the gaseous precursor to the film too far uphill, by a mean 1.6 to 1.9 eV a molecule (47% to 57% of the mean size). Their spread doesn't show this error, and how it's shared among the steps is unknown.", "A random 162 steps were searched again on PET-MAD alone, about three times as hard and from another seed. In rev-vdW-DF2 its top was over 0.1 eV lower (about 14% of a typical barrier) in 24, and that much higher in 11. Only 10 of the lower ones were converged saddles that lead to the products, and those were at most 0.5 eV lower.", "As a test of the program alone, VASP made r²SCAN+rVV10 single points on the same structures for 1099 steps of smaller fragments without spin. Its barriers differed from our DFT code's by a mean 0.004 eV (0.6% of their mean size), and by at most 0.03."], "outcome": "The top is a saddle that was converged on DFT's forces, with a negative curvature along its mode. DFT relaxations from its two sides gave the structures before and after it. Those could stop at 0.05 eV/Å, so either may be a shelf and no true minimum.", "top_above_the_reactants_eV": {"rev-vdW-DF2": 0.4, "r²SCAN+rVV10": 0.28, "optB88-vdW": 0.46, "RPBE": 0.83, "range": "0.55 eV, 112% of their mean size (0.18 eV without RPBE)"}, "top_above_the_free_molecule_eV": {"rev-vdW-DF2": -1.35, "r²SCAN+rVV10": -1.32, "optB88-vdW": -1.43, "RPBE": 0.05, "range": "1.48 eV, 143% of their mean size (0.11 eV without RPBE)", "signs": "differ, but only by RPBE's"}, "reaction_energy_eV": {"rev-vdW-DF2": 0.12, "r²SCAN+rVV10": 0.11, "optB88-vdW": 0.15, "RPBE": -0.01, "range": "0.16 eV, of values near zero (0.04 eV without RPBE)", "signs": "too near zero to tell"}, "rates": {"about": "By transition-state theory, at kT/h over the highest in free energy of the top and the two sides, with no tunnelling, diffusion or count of equivalent paths. Where two fragments meet, a constant is per site, and is to be multiplied by both coverages. The adsorbate's atoms vibrate harmonically on a rigid slab, with imaginary modes and those under 50 cm⁻¹ raised to that, which understates the entropy of what is loosely bound.", "°C": [200, 300, 400], "forward": {"rev-vdW-DF2_zero_point_change_to_the_top_eV": -0.04, "rev-vdW-DF2_prefactor_over_the_top_at_300_°C_per_s": "3.0e+10", "log10_rate_constant_per_s": {"rev-vdW-DF2": [6.7, 7.3, 7.8], "r²SCAN+rVV10": [8.0, 8.4, 8.7], "optB88-vdW": [6.1, 6.8, 7.3], "RPBE": [2.1, 3.5, 4.5], "range": [5.9, 4.9, 4.2], "range_without_RPBE": [1.9, 1.6, 1.4]}}, "backward": {"rev-vdW-DF2_zero_point_change_to_the_top_eV": -0.04, "rev-vdW-DF2_prefactor_over_the_top_at_300_°C_per_s": "1.2e+10", "log10_rate_constant_per_s": {"rev-vdW-DF2": [7.6, 8.0, 8.2], "r²SCAN+rVV10": [8.7, 8.9, 9.0], "optB88-vdW": [7.3, 7.7, 8.0], "RPBE": [1.5, 3.0, 4.0], "range": [7.2, 5.9, 5.0], "range_without_RPBE": [1.4, 1.2, 1.0]}}, "from_the_gas": {"about": "Of an ideal gas that is trapped at every collision, and then either leaves or takes this step, on 15 sites a nm².", "collisions_per_site_and_s_at_10_Pa": [6300.0, 5700.0, 5300.0], "log10_chance_per_collision": {"rev-vdW-DF2": [0.0, 0.0, 0.0], "r²SCAN+rVV10": [0.0, 0.0, 0.0], "optB88-vdW": [0.0, 0.0, 0.0], "RPBE": [-6.9, -6.7, -6.6], "range": [6.9, 6.7, 6.6], "range_without_RPBE": [0.0, 0.0, 0.0]}}}, "in_rev-vdW-DF2": {"apart": {"AlCpCl2*": "Al to 1 Al; Cl to 1 Al (×2)", "AlCpCl*": "Al to 3 Al; Cl to 1 Al", "Cl*": "Cl to 1 Al"}, "along_the_path": {"before": {"eV_against_the_top_on_the_structures_mesh": -0.1, "parting_Al1–Cl13_Å": 2.4, "bonded": "Al to 4 Al and 1 Cu; C to 1 Al (×2); Cl to 1 Al (×2)"}, "top": {"eV_against_the_top_on_the_structures_mesh": 0.0, "parting_Al1–Cl13_Å": 3.23, "bonded": "Al to 3 Al and 1 Cu; C to 1 Al (×2); Cl to 1 Al (×2)"}, "after": {"eV_against_the_top_on_the_structures_mesh": 0.0, "parting_Al1–Cl13_Å": 3.65, "bonded": "Al to 3 Al and 1 Cu; C to 1 Al (×2); Cl to 1 Al (×2)"}}, "at_the_top": {"bonds_to_the_slab_Å": {"Al1–Cu(s)": [2.49], "Al1–Al(s)": [2.58, 2.91, 3.02], "C4–Al(s)": [2.12], "C8–Al(s)": [2.07], "Cl12–Al(s)": [2.54], "Cl13–Al(s)": [2.22]}, "own_bonds_Å": {"C2–C4": 1.48, "Al1–C6": 2.01, "C4–C6": 1.55, "C6–C8": 1.54, "C2–C10": 1.38, "C8–C10": 1.48, "Al1–Cl12": 2.26}, "bader_charge_e": -1.78, "bader_charges_e": {"Al1": 1.76, "C2": -0.12, "C4": -0.54, "C6": -0.61, "C8": -0.54, "C10": -0.18, "Cl12": -0.87, "Cl13": -0.83}, "work_function_eV": {"clean": 4.06, "with_it": 4.23}, "d_band_centre_of_the_bonded_atoms_when_clean_eV": -3.8, "largest_move_of_a_slab_atom_Å": 0.75, "wavenumbers_cm-1": "22 75 89 97 114 131 143 169 206 227 265 270 307 364 421 568 605 712 732 770 824 866 891 902 945 976 987 1044 1061 1131 1203 1234 1297 1455 2834 2978 3017 3074 3095", "structure_Å": "Al1 0.00 0.00 1.60; C2 -3.97 -1.10 2.41; H3 -5.05 -0.96 2.53; C4 -3.02 -0.02 2.09; H5 -3.29 0.98 2.46; C6 -1.65 -0.57 2.58; H7 -1.57 -0.38 3.68; C8 -1.86 -2.08 2.31; H9 -1.19 -2.77 2.83; C10 -3.31 -2.31 2.49; H11 -3.76 -3.26 2.76; Cl12 1.89 0.79 2.55; Cl13 1.69 -2.59 2.54; Cu(s) 0.40 -0.67 -0.77; Al(s) -1.38 -2.20 0.30; Al(s) -0.50 1.86 -0.11; Al(s) 2.64 0.32 0.17; Al(s) -3.35 0.24 0.01; Al(s) 1.48 -2.76 0.34"}}, "notes": ["No barrier was sought between the gas and its adsorbed state."], "doubts": ["Some of these results are doubtful; see the notes after them."], "notes_on_the_results": {"doubts": ["On a rigid slab the saddle has no imaginary mode, so its lowest one is left out of the rates."]}, "run_times": ["a search for a fragment's poses with the learned potential PET-MAD (101 atoms): 783 s on 16 vCPUs (Intel Xeon).", "a search for a step's saddles with the learned potential PET-MAD (101 atoms): 623 s on 16 vCPUs (AMD EPYC).", "rev-vdW-DF2 search for a saddle and its ends in our DFT code, with the learned potential PET-MAD choosing the steps, 2 runs (101 atoms): 500 to 1,732 s each on 16 vCPUs (AMD EPYC).", "rev-vdW-DF2 relaxation of a slab in our DFT code (88 atoms): 45 s on 16 vCPUs (AMD EPYC).", "rev-vdW-DF2 single point on a slab in our DFT code, with a search for lower electronic states, 3 runs (88 to 101 atoms): 29 to 250 s each on 16 vCPUs (AMD EPYC).", "r²SCAN+rVV10 single point on a slab in our DFT code, with a search for lower electronic states, 2 runs (88 to 101 atoms): 112 to 178 s each on 16 vCPUs (AMD EPYC).", "optB88-vdW single point on a slab in our DFT code, with a search for lower electronic states, 2 runs (88 to 101 atoms): 32 to 51 s each on 16 vCPUs (AMD EPYC).", "RPBE single point on a slab in our DFT code, with a search for lower electronic states, 2 runs (88 to 101 atoms): 34 to 35 s each on 16 vCPUs (AMD EPYC).", "searches for saddles and their ends with a learned potential, and not DFT (101 atoms): 20 s on one shared H100.", "rev-vdW-DF2 force constants of an adsorbate by finite differences in our DFT code, 3 runs (101 atoms): 1,359 to 2,250 s each on 16 vCPUs (Intel Xeon)."]}